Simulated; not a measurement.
{"step": "Mo((CH3)3CN)2(N(CH3)2)2* → Mo(CH3C(CH2)(CH3)N)((CH3)3CN)(N(CH3)2)2* + H*", "covered_by": "N(CH3)2*, 4 in the cell, or 2.4 a nm²", "face": "tetragonal MoSi₂(112)", "about": "Part of a network of reactions for the thermal atomic layer deposition of MoSi2 on itself. The slab was cut from the crystal at rev-vdW-DF2's lattice (a = 3.215, c = 7.867 Å), and is 8.3 Å thick, with its lowest 57% of atoms held and Si outermost. In rev-vdW-DF2 it had the lowest surface energy of 19 endings of 9 low-index faces that aren't polar, each in its smallest cell, at chemical potentials midway between those of the film's equilibria with its two neighbouring solids. In rev-vdW-DF2's tests of this slab with Cl, CO and an adatom, a finer k-mesh than the energies' moved an energy of adsorption by up to 0.02 eV (1.8%), a wider cell (where the site was the same) by 0.03 eV (2.3%), and more held layers by 0.09 eV (7.4%), where the percentages are of those energies' mean size. Its outer atoms shift off their symmetric places, in patterns that lie within 0.02 eV a cell of one another. The film is taken to be this form of the crystal, though it may grow in another, or be amorphous.", "method": "Plane-wave PAW DFT in our DFT code. rev-vdW-DF2 made the structures and vibrations, from starts that learned potentials proposed, and r²SCAN+rVV10, optB88-vdW and RPBE are single points on those structures. optB88-vdW is close kin to rev-vdW-DF2, so their agreement shows little. RPBE has no dispersion, so it binds large fragments too weakly, to the slab and to each other. A star marks what is adsorbed. Energies are electronic, with no zero-point energy unless they say so. PET-MAD ran with D3 dispersion. The slab is Mo32Si80, with its lowest 64 atoms held, in a cell of 1.65 nm² by 27.5 Å, with a dipole correction. Its k-mesh is 2×2 shifted for structures and 2×2 shifted for energies, which are extrapolated from a Gaussian smearing of 0.2 eV. Each energy had a search for lower electronic states. rev-vdW-DF2's also tested for a magnet, and the other methods have spin only where it found one. In a bond or a structure the slab's atoms are marked (s) and the layer's (l), and z is from the slab's highest atom under the layer alone. Atoms count as bonded within 1.22 times the sum of their covalent radii plus 0.1 Å, and hollows of different stacking aren't told apart. Wavenumbers are with the slab held still, so by the reduced mass the stretch of a bond to one of its atoms is too low, by up to about half where that atom is much the lighter. The layer is held still too, so the stretch of a heavy atom's bond to one of its light atoms can be several times too low. The layer's copies are spectators, and whatever the equation names is added to them. Every structure has that same count, which stay whole on the slab but are arranged anew, and its energy is taken against the layer alone, as its own search arranged it, which needn't be the lowest way. What is added can squeeze the spectators into the rest of a small cell, which can cost more than on a wide face at this coverage. Only a metal atom that is added, bare or in a complex, may bond to spectators, and not if one of its ligands is their like. Any other bond to one counts as another species, and so as another step. Whether such a layer would form, or last at a process's temperature, isn't tested here. Each reactant and product is at its lowest found, in a cell of its own with the whole layer. But Mo((CH3)3CN)2(N(CH3)2)2* was sought by landing the free molecule, so a lower form may lie behind a barrier. A path may pass through such a form, and the values still count from the given one.", "the_layer_alone_in_rev-vdW-DF2": {"copies_by_their_bonds": {"N to 1 Si": 4}}, "search": "The learned potential PET-MAD began 18 scans and 40 guesses with the bonds half made, tried tops in 112 further arrangements of the spectators, and refined the lowest. A further search put DFT's top on the clean face among the spectators. DFT tried only the lowest few paths, and a lower one may exist. Moves between sites, of the spectators too, are taken to be faster than the step.", "known_errors": ["Against 15 barriers of small molecules on Ru, Rh, Ir and NiAl, derived from measurements (three are those of functionals that match molecular beams, one of them RPBE), the mean absolute error was 0.41 eV (46% of the mean size) in rev-vdW-DF2, 0.50 (55%) in r²SCAN+rVV10, 0.35 (39%) in optB88-vdW and 0.16 (18%) in RPBE. On average rev-vdW-DF2 put the 7 from the gas 0.56 eV (77%) too low, the 5 splittings on the surface 0.29 eV (31%) too low and the 3 recombinations 0.28 eV (22%) too high. In rev-vdW-DF2, 29 differences between them of over 0.2 eV (0.87 on average) were 58% off, and 86% had the right sign. So rev-vdW-DF2 missed our pass mark (0.2 eV and 25%, with differences under 50% off and 85% right in sign). RPBE met it. Trends between faces are barely tested. No measured case had a halogen, a precursor or a large ligand, or was on Mo or a silicide.", "In all 26 whole reactions that were checked against tabulated enthalpies (of metal halides, carbonyls and RuO₄), all four methods put the way from the gaseous precursor to the film too far uphill, by a mean 1.6 to 1.9 eV a molecule (47% to 57% of the mean size). Their spread doesn't show this error, and how it's shared among the steps is unknown.", "That check is of clean faces. Among spectators only two values were checked, water's binding among O on Ru and CO's barrier to burning among O on Rh (with 0.44 of a layer, against the measured 0.5), and the mean absolute error was 0.18 eV (20% of the mean size) in rev-vdW-DF2, 0.33 (37%) in r²SCAN+rVV10, 0.18 (21%) in optB88-vdW and 0.27 (30%) in RPBE. These are too few for a pass.", "A lower arrangement may exist. A fragment that is no step's reactant has seldom had such a start.", "Of 161 random states and tops on covered faces, a search twice as long from another seed found one lower by over 0.1 eV for 29 (18%), by 1.12 eV at most, and only a higher one for 25. It found one for 1 of the 2 that had none.", "In 14 random cases with no spin in the narrower cells, VASP's r²SCAN+rVV10 gave the saddles' heights over their two ends within 0.008 eV of this program's on average (1.0% of their mean size), and 0.04 eV at worst."], "outcome": "The top is a saddle that was converged on DFT's forces, with a negative curvature along its mode. DFT relaxations from its two sides gave the structures before and after it. Those could stop at 0.05 eV/Å, so either may be a shelf and no true minimum.", "top_above_the_reactants_eV": {"covered": {"rev-vdW-DF2": 1.77, "r²SCAN+rVV10": 1.85, "optB88-vdW": 1.88, "RPBE": 2.14, "range": "0.37 eV, 19% of their mean size (0.11 eV without RPBE)"}, "clean": {"rev-vdW-DF2": 1.89, "r²SCAN+rVV10": 1.89, "optB88-vdW": 2.03, "RPBE": 1.78}}, "top_above_the_free_molecule_eV": {"covered": {"rev-vdW-DF2": -0.41, "r²SCAN+rVV10": -0.82, "optB88-vdW": -0.58, "RPBE": 4.09, "range": "4.91 eV, 333% of their mean size (0.41 eV without RPBE)", "signs": "differ, but only by RPBE's"}, "clean": {"rev-vdW-DF2": -1.19, "r²SCAN+rVV10": -1.58, "optB88-vdW": -1.22, "RPBE": 1.72}}, "rise_of_the_top_from_the_clean_face_eV": {"rev-vdW-DF2": 0.78, "r²SCAN+rVV10": 0.75, "optB88-vdW": 0.64, "RPBE": 2.36, "range": "1.72 eV, 152% of their mean size (0.14 eV without RPBE)", "signs": "agree"}, "entrance": "PET-MAD pressed the molecule through the layer onto the slab and lifted it off in several ways, and DFT relaxed only the highest point of the lowest one or two, with the height of its centre held and springs that keep its bonds from stretching far, which can raise it. A point whose layer then moved by over 0.8 Å is passed over, so the easiest way in may be lower. It lay 5.7 Å from the slab, and at -0.15 eV against the free molecule in rev-vdW-DF2. So no clear barrier over the gas was seen, but the potential may hide one further in. The layer moved by up to 0.8 Å in that relaxation, so a point further in may lie higher.", "rates": {"about": "By transition-state theory, at kT/h over the highest in free energy of the top and the two sides, with no tunnelling, diffusion or count of equivalent paths. Where two fragments meet, a constant is per site, and is to be multiplied by both coverages. The adsorbate's atoms vibrate harmonically on a rigid slab, with imaginary modes and those under 50 cm⁻¹ raised to that, which understates the entropy of what is loosely bound. They leave out the layer's own vibrations and the entropy of its arrangements. The products apart have no energy here, so no rise to them is counted.", "°C": [200, 300, 400], "forward": {"rev-vdW-DF2_zero_point_change_to_the_top_eV": -0.2, "rev-vdW-DF2_prefactor_over_the_top_at_300_°C_per_s": "5.4e+11", "log10_rate_constant_per_s": {"rev-vdW-DF2": [-5.1, -2.1, 0.0], "r²SCAN+rVV10": [-5.9, -2.8, -0.6], "optB88-vdW": [-6.3, -3.1, -0.9], "RPBE": [-9.0, -5.3, -2.8], "range": [3.9, 3.2, 2.8], "range_without_RPBE": [1.2, 1.0, 0.9]}}, "from_the_gas": {"about": "Of an ideal gas that is trapped at every collision, and then either leaves or takes this step, on 15 sites a nm². It assumes a free way to where the path begins, which may be a ready hole in the layer, so the real chance may be orders of magnitude lower.", "collisions_per_site_and_s_at_10_Pa": [4500.0, 4100.0, 3700.0], "log10_chance_per_collision_if_the_way_in_is_free": {"rev-vdW-DF2": [-7.0, -7.8, -8.3], "r²SCAN+rVV10": [-2.6, -4.1, -5.2], "optB88-vdW": [-5.2, -6.3, -7.0], "RPBE": [-54.9, -47.4, -42.0], "range": [52.3, 43.3, 36.8], "range_without_RPBE": [4.4, 3.7, 3.1]}}}, "in_rev-vdW-DF2": {"apart": {"Mo((CH3)3CN)2(N(CH3)2)2*": "Mo to 1 Mo and 1 Si; N to 1 Si (×2)"}, "along_the_path": {"before": {"eV_against_the_top_on_the_structures_mesh": -1.35, "parting_C16–H17_Å": 1.1, "bonded": "Mo to 1 Mo and 3 Si; N to 1 Si (×3)"}, "top": {"eV_against_the_top_on_the_structures_mesh": 0.0, "parting_C16–H17_Å": 1.49, "bonded": "Mo to 1 Mo and 3 Si; C to 1 Si; H to 1 Si; N to 1 Si (×3)"}, "after": {"eV_against_the_top_on_the_structures_mesh": -1.44, "parting_C16–H17_Å": 2.8, "bonded": "Mo to 1 Mo and 3 Si; C to 1 Si; H to 1 Mo and 1 Si; N to 1 Si (×3)"}}, "at_the_top": {"bonds_to_the_slab_Å": {"Mo1–Si(s)": [2.85, 3.1, 3.14], "Mo1–Mo(s)": [3.14], "C16–Si(s)": [2.22], "H17–Si(s)": [1.74], "N29–Si(s)": [1.93], "N34–Si(s)": [1.88], "N43–Si(s)": [1.87]}, "own_bonds_Å": {"C2–C6": 1.54, "C6–C7": 1.54, "C6–C11": 1.54, "Mo1–N15": 1.77, "C6–N15": 1.45, "C16–C20": 1.54, "C20–C21": 1.53, "C20–C25": 1.54, "Mo1–N29": 1.87, "C20–N29": 1.5, "Mo1–N34": 2.24, "C30–N34": 1.48, "N34–C35": 1.48, "Mo1–N43": 2.22, "C39–N43": 1.48, "N43–C44": 1.48}, "bader_charge_e": -1.46, "bader_charges_e": {"Mo1": 1.77, "C2": 0.03, "C6": 0.38, "C7": 0.03, "C11": 0.03, "N15": -0.99, "C16": -0.35, "C20": 0.34, "C21": 0.03, "C25": 0.01, "N29": -1.26, "C30": 0.29, "N34": -1.33, "C35": 0.28, "C39": 0.29, "N43": -1.34, "C44": 0.27}, "work_function_eV": {"the_layer_alone": 3.87, "with_it": 2.94}, "wavenumbers_cm-1": "1295i 63 72 74 96 103 108 113 120 130 141 168 181 188 194 198 204 213 225 238 247 258 262 265 269 273 281 282 285 295 303 308 316 330 361 366 378 393 437 445 470 480 494 499 525 535 554 566 567 638 747 784 839 875 883 891 893 904 914 929 933 983 1005 1007 1008 1012 1037 1059 1063 1071 1087 1092 1106 1119 1128 1138 1170 1178 1180 1187 1196 1198 1204 1325 1328 1338 1340 1353 1371 1375 1377 1398 1401 1409 1411 1416 1420 1421 1424 1425 1429 1432 1433 1435 1436 1439 1443 1447 1448 1451 1457 1464 2902 2909 2923 2931 2932 2935 2944 2951 2955 2958 2962 2975 2981 2997 2998 3001 3010 3013 3013 3017 3018 3022 3024 3025 3027 3029 3044 3055 3062", "to_the_nearest_spectators_Å": ["H36–H(l) 1.86", "H4–H(l) 1.99", "H42–H(l) 2.28"], "structure_Å": "Mo1 0.00 0.00 1.88; C2 1.75 -1.67 5.04; H3 1.55 -2.55 4.41; H4 2.68 -1.21 4.71; H5 1.89 -2.01 6.08; C6 0.59 -0.67 4.98; C7 0.97 0.60 5.77; H8 1.89 1.05 5.36; H9 1.16 0.34 6.82; H10 0.17 1.35 5.73; C11 -0.65 -1.30 5.65; H12 -1.50 -0.61 5.67; H13 -0.96 -2.22 5.13; H14 -0.40 -1.57 6.69; N15 0.27 -0.29 3.61; C16 -3.90 1.72 1.92; H17 -3.70 2.46 0.65; H18 -4.53 2.55 2.26; H19 -4.41 0.80 2.25; C20 -2.50 1.77 2.56; C21 -2.58 1.09 3.93; H22 -3.35 1.60 4.53; H23 -1.62 1.18 4.46; H24 -2.84 0.03 3.84; C25 -2.07 3.23 2.83; H26 -2.05 3.81 1.90; H27 -2.79 3.69 3.52; H28 -1.08 3.26 3.29; N29 -1.50 1.10 1.67; C30 1.64 2.63 2.52; H31 0.79 3.19 2.11; H32 2.54 3.25 2.41; H33 1.46 2.43 3.58; N34 1.77 1.36 1.78; C35 2.87 0.53 2.32; H36 3.86 0.95 2.06; H37 2.83 -0.48 1.88; H38 2.78 0.46 3.41; C39 -0.29 -3.10 2.30; H40 0.78 -3.06 2.07; H41 -0.43 -3.09 3.39; H42 -0.70 -4.05 1.90; N43 -1.01 -1.96 1.69; C44 -2.42 -2.01 2.16; H45 -3.00 -1.20 1.69; H46 -2.88 -2.97 1.87; H47 -2.44 -1.89 3.25; Mo(s) 0.46 -0.20 -1.22; Si(s) -1.69 0.86 -0.24; Si(s) -0.93 -2.12 -0.18; Si(s) 1.91 1.52 -0.09; Si(s) -4.04 0.96 -0.16; H(l) 4.58 2.65 1.86; H(l) 3.99 -1.88 3.36; H(l) 0.24 -6.12 1.81"}}, "notes": ["Mo((CH3)3CN)2(N(CH3)2)2* is bound differently on the clean face (Mo to 1 Mo and 2 Si; N to 1 Si (×2)), so the two faces' values are of unlike states.", "The two faces' tops are bound in unlike ways, so their difference includes a change of path.", "In RPBE the reactant lies above the free molecule at this structure, so barriers and rates from that state mean little there."], "run_times": ["a search for a fragment's layers with the learned potential PET-MAD (229 atoms): 10,271 s on 16 vCPUs (AMD EPYC).", "anneals by molecular dynamics, and relaxations with a learned potential, and not DFT (148 atoms): 136 s on one shared H100.", "relaxations with a learned potential, and not DFT (148 atoms): 2 s on one shared H100.", "rev-vdW-DF2 relaxation of a slab in our DFT code, 5 runs (148 atoms): 259 to 589 s each on 16 vCPUs (AMD EPYC, Intel Xeon).", "rev-vdW-DF2 single point on a slab in our DFT code, with a search for lower electronic states, 4 runs (148 to 195 atoms): 38 to 767 s each on 16 vCPUs (AMD EPYC, Intel Xeon).", "a search for a fragment's poses with the learned potential PET-MAD (159 atoms): 3,012 s on 16 vCPUs (AMD EPYC).", "a search for a step's saddles with the learned potential PET-MAD, 3 runs (159 to 195 atoms): 2,157 to 4,485 s each on 16 vCPUs (AMD EPYC, Intel Xeon).", "a search for a fragment's poses among spectators with the learned potential PET-MAD (195 atoms): 3,075 s on 16 vCPUs (Intel Xeon).", "rev-vdW-DF2 search for a saddle and its ends in our DFT code, with the learned potential PET-MAD choosing the steps, 2 runs (195 atoms): 527 to 3,817 s each on 16 vCPUs (AMD EPYC, Intel Xeon).", "r²SCAN+rVV10 single point on a slab in our DFT code, with a search for lower electronic states, 2 runs (148 to 195 atoms): 126 to 348 s each on 16 vCPUs (AMD EPYC, Intel Xeon).", "optB88-vdW single point on a slab in our DFT code, with a search for lower electronic states, 2 runs (148 to 195 atoms): 48 to 123 s each on 16 vCPUs (AMD EPYC, Intel Xeon).", "RPBE single point on a slab in our DFT code, with a search for lower electronic states, 2 runs (148 to 195 atoms): 46 to 83 s each on 16 vCPUs (Intel Xeon).", "rev-vdW-DF2 force constants of an adsorbate by finite differences in our DFT code, 8 runs (195 atoms): 1,307 to 2,176 s each on 16 vCPUs (AMD EPYC, Intel Xeon)."]}